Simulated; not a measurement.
{"formula": "Ca10(PO4)6S", "space_group": "P-3", "property": "phonon spectrum", "method": {"name": "harmonic phonons by finite displacements in r²SCAN", "program": "The DFT code for the forces and phonopy 4.13 for the interpolation, with our own scripts for the force constants and sums", "known_error": "In our tests of r²SCAN on insulators without moments, the highest optical frequency at Γ, without any longitudinal shift, was typically 1.3% from the measured one (91 crystals) and the entropy at 298 K 1.2% (62), with nine in ten within about 6 and 4%, but one soft polar mode was 30% too low."}, "notes": ["The force constants are from frozen waves at 4 distinct wavevectors, on a superlattice that is at least 13 Å across.", "The LO–TO splitting is from Born charges and ε∞ found by perturbation theory with r²SCAN.", "The optical frequencies at Γ are without the shift of the longitudinal modes.", "The sums over the modes are given whether or not the crystal survives to each temperature, and leave out anharmonicity and thermal expansion.", "An instability between the calculated wavevectors could be missed, as could a weak one to a uniform strain.", "The Debye temperature is that of a Debye spectrum with the same mean frequency, and can lie far from the usual one, which rests on the sound waves.", "The dispersion's lines are in the reciprocal axes of the conventional cell, and run from Γ up to the wave that doubles the primitive cell. A point with * is interpolated, which is least sure for the lowest branches, and can make a real mode imaginary. At ζ = 0 the longitudinal modes have their shift for that direction. Only the lowest and the highest modes are listed, and … stands for the rest.", "The remaining notes are on the crystal's structure and ground state.", "The gap in r²SCAN is typically 20 to 30% too narrow, by our tests."], "structure": {"cell": {"a": 9.455, "c": 6.817}, "sites": [["Ca", "2d", "1/3", "2/3", 0.0137], ["Ca", "2d", "1/3", "2/3", 0.521], ["Ca", "6g", -0.0105, 0.2467, 0.2453], ["P", "6g", 0.0285, 0.6294, 0.2528], ["O", "6g", 0.069, 0.7632, 0.4076], ["O", "6g", 0.1006, 0.7138, 0.0557], ["O", "6g", 0.1153, 0.5314, 0.301], ["O", "6g", 0.1579, 0.4832, 0.7564], ["S", "1a", 0, 0, 0]], "relaxed_in": "r²SCAN", "starting_structure": "a calculated one from the Materials Project"}, "values": {"has_imaginary_modes": false, "highest_frequency_cm-1": 1141, "optical_frequencies_at_gamma_cm-1": [63, 63, 69, 69, 93, 115, 115, 121, 121, 126, 131, 139, 140, 140, 148, 148, 149, 149, 149, 152, 162, 163, 164, 164, 170, 170, 181, 188, 188, 189, 189, 200, 201, 206, 206, 212, 212, 213, 220, 228, 234, 234, 241, 241, 245, 246, 246, 247, 251, 251, 256, 261, 265, 265, 272, 272, 274, 274, 286, 286, 291, 292, 302, 302, 315, 328, 426, 431, 431, 434, 434, 446, 446, 447, 453, 453, 458, 477, 554, 554, 557, 570, 570, 572, 572, 572, 583, 583, 584, 586, 592, 592, 603, 603, 606, 607, 948, 952, 952, 952, 953, 953, 1017, 1017, 1017, 1017, 1018, 1029, 1029, 1033, 1038, 1051, 1051, 1060, 1060, 1065, 1071, 1071, 1074, 1132], "highest_longitudinal_frequency_at_gamma_cm-1": 1141, "frequencies_at_zone_boundary_cm-1": {"M": [48, 57, 61, 69, 74, 84, 89, 93, 109, 114, 118, 120, 125, 131, 135, 138, 140, 145, 146, 151, 155, 157, 159, 161, 161, 166, 168, 171, 174, 174, 179, 180, 181, 186, 194, 200, 201, 202, 206, 215, 220, 220, 223, 225, 230, 233, 235, 239, 242, 250, 253, 254, 259, 261, 264, 268, 270, 274, 275, 280, 281, 285, 288, 296, 299, 325, 331, 332, 337, 427, 429, 430, 438, 440, 442, 445, 450, 452, 457, 462, 468, 555, 556, 556, 570, 571, 573, 574, 576, 583, 583, 586, 586, 591, 602, 604, 605, 606, 609, 949, 949, 952, 952, 954, 954, 1015, 1015, 1022, 1023, 1028, 1030, 1033, 1036, 1037, 1046, 1054, 1058, 1059, 1065, 1067, 1106, 1113, 1129], "L": [55, 83, 87, 90, 102, 104, 104, 111, 114, 117, 120, 121, 124, 124, 133, 138, 144, 145, 145, 155, 156, 156, 158, 161, 164, 165, 167, 172, 174, 178, 182, 184, 187, 192, 193, 199, 202, 203, 206, 212, 218, 220, 223, 229, 231, 231, 238, 240, 243, 252, 253, 257, 262, 263, 268, 269, 271, 272, 282, 282, 284, 285, 288, 292, 298, 299, 304, 310, 326, 431, 432, 438, 439, 442, 444, 449, 451, 451, 453, 462, 465, 558, 559, 560, 564, 566, 568, 576, 580, 584, 586, 587, 587, 593, 598, 600, 601, 606, 608, 949, 950, 953, 953, 955, 955, 1010, 1013, 1020, 1022, 1026, 1029, 1030, 1038, 1040, 1044, 1049, 1052, 1072, 1077, 1087, 1094, 1111, 1120], "A": [75, 75, 81, 81, 95, 95, 102, 102, 108, 124, 124, 124, 129, 142, 142, 143, 143, 143, 154, 154, 158, 158, 158, 160, 166, 168, 170, 170, 176, 181, 181, 181, 186, 186, 194, 202, 202, 209, 214, 218, 218, 219, 220, 223, 223, 231, 231, 236, 236, 249, 249, 254, 254, 255, 260, 260, 269, 269, 277, 279, 279, 288, 295, 295, 295, 308, 308, 310, 350, 431, 431, 434, 434, 446, 448, 450, 450, 451, 451, 456, 465, 559, 559, 560, 560, 571, 574, 574, 582, 583, 583, 590, 593, 593, 594, 599, 599, 605, 614, 950, 952, 952, 954, 954, 954, 1012, 1012, 1020, 1020, 1021, 1025, 1025, 1040, 1040, 1040, 1070, 1070, 1070, 1078, 1084, 1084, 1094, 1126]}, "dispersion_cm-1": {"(ζ, 0, 0)": {"ζ = 0": [0, 0, 0, 63, 69, 69, 78, 93, 115, 115, 121, 126, 126, 131, 139, 140, 140, 148, 148, 149, 149, "…", 1069, 1071, 1074, 1120, 1132], "ζ = 1/4*": [36, 38, 53, 67, 69, 74, 82, 94, 106, 113, 119, 122, 129, 132, 134, "…", 1064, 1069, 1092, 1118, 1131], "ζ = 1/2": [48, 57, 61, 69, 74, 84, 89, 93, 109, 114, 118, 120, 125, 131, 135, "…", 1065, 1067, 1106, 1113, 1129]}, "(ζ, ζ, 0)": {"ζ = 0": [0, 0, 0, 63, 69, 69, 78, 93, 115, 115, 121, 126, 126, 131, 139, 140, 140, 148, 148, 149, 149, "…", 1069, 1071, 1074, 1120, 1132], "ζ = 1/3*": [37, 59, 74, 74, 82, 82, 90, 94, 94, 115, 115, 115, 127, 137, 137, 139, 144, 144, 147, 154, 154, 154, "…", 1057, 1063, 1063, 1064, 1108, 1121, 1121], "ζ = 1/2": [48, 57, 61, 69, 74, 84, 89, 93, 109, 114, 118, 120, 125, 131, 135, "…", 1065, 1067, 1106, 1113, 1129]}, "(0, 0, ζ)": {"ζ = 0": [0, 0, 0, 63, 63, 69, 69, 93, 115, 115, 121, 121, 126, 138, 139, 140, 140, 148, 148, 149, 149, 149, 152, 162, "…", 1065, 1071, 1071, 1074, 1094, 1141], "ζ = 1/4*": [47, 47, 67, 67, 81, 81, 86, 105, 121, 121, 128, 128, 131, 133, 137, 137, 138, 143, 143, 151, 151, 153, 161, "…", 1071, 1072, 1079, 1079, 1094, 1134], "ζ = 1/2": [75, 75, 81, 81, 95, 95, 102, 102, 108, 124, 124, 124, 129, 142, 142, 143, 143, 143, 154, 154, 158, 158, 158, 160, 166, 168, "…", 1070, 1070, 1078, 1084, 1084, 1094, 1126]}}, "density_of_states": {"bin_width_cm-1": 100, "percent_of_modes": [6, 24, 23, 4, 10, 11, 4, 0, 0, 5, 13, 2]}, "mean_frequency_cm-1": 439, "mean_frequency_by_element_cm-1": {"Ca": 207, "P": 645, "O": 494, "S": 208}, "debye_temperature_of_the_mean_frequency_K": 843, "widest_gap_cm-1": 334, "branch_groups": [{"branches": 69, "range_cm-1": [0, 356], "kinetic_energy_percent": {"O": 44, "Ca": 43}}, {"branches": 12, "range_cm-1": [426, 477], "kinetic_energy_percent": {"O": 96}}, {"branches": 18, "range_cm-1": [553, 614], "kinetic_energy_percent": {"O": 77, "P": 21}}, {"branches": 6, "range_cm-1": [948, 955], "kinetic_energy_percent": {"O": 98}}, {"branches": 18, "range_cm-1": [1007, 1141], "kinetic_energy_percent": {"O": 58, "P": 42}}], "zero_point_energy_meV_per_atom": 81.7, "vibrational_free_energy_meV_per_atom": {"50 K": 82, "100 K": 80, "200 K": 71, "298 K": 55, "600 K": -26, "1000 K": -187}, "vibrational_entropy_J_per_K_mol_atoms": {"50 K": 1.1, "100 K": 4.7, "200 K": 12.3, "298 K": 18.5, "600 K": 32.5, "1000 K": 44.2}, "isochoric_heat_capacity_J_per_K_mol_atoms": {"50 K": 2.7, "100 K": 7.9, "200 K": 14.0, "298 K": 17.4, "600 K": 22.0, "1000 K": 23.8}, "isochoric_specific_heat_at_298_K_J_per_g_K": 0.711, "mean_on_site_force_constant_N_per_m": {"Ca": 119, "P": 1026, "O": 329, "S": 90}, "rms_displacement_along_one_axis_at_298_K_Å": {"Ca": 0.092, "P": 0.074, "O": 0.108, "S": 0.096}, "rms_displacement_along_one_axis_at_0_K_Å": {"Ca": 0.05, "P": 0.041, "O": 0.061, "S": 0.054}, "rms_displacement_by_axis_at_298_K_Å": {"Ca": {"c": 0.082, "perpendicular to c": 0.097}, "P": {"c": 0.072, "perpendicular to c": 0.074}, "O": {"c": 0.104, "perpendicular to c": 0.11}, "S": {"c": 0.114, "perpendicular to c": 0.086}}}, "ground_state": {"method": "r²SCAN", "program": "dft", "energy_above_hull_meV_per_atom": 0, "magnetic_order": "none"}, "notes_on_the_results": {"notes": ["The zone's boundary is listed only where a wave doubles the cell. The softest mode there has 48% of its kinetic energy on O and 44% on Ca. O moves furthest."]}, "run_times": {"this_property": ["r²SCAN single point (41 atoms, 24 k-points): 19 s on 4 vCPUs (AMD EPYC).", "r²SCAN single point, 189 runs: from 10 s (41 atoms, 24 k-points) to 88 s (82 atoms, 12 k-points) on 16 vCPUs, summing to 93 min.", "r²SCAN DFPT permittivity and Born charges with their ground state (41 atoms, 24 k-points, further k-points of its own for the field's response): 37 s on 16 vCPUs (Intel Xeon).", "phonopy, phonon spectrum and thermal properties from given force constants (41 atoms): 20 s on 4 vCPUs (AMD EPYC).", "phonopy, phonon density of states from given force constants (41 atoms): 9 s on 4 vCPUs (AMD EPYC).", "phonopy, phonon dispersion from given force constants (41 atoms): 3 s on 4 vCPUs (AMD EPYC).", "Together these used 25 vCPU-hours."]}}